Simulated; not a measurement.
{"formula": "BaAc2PtO5", "space_group": "P4/mbm", "property": "spin–orbit splittings at the band edges", "method": {"name": "r²SCAN with spin–orbit coupling", "program": "dft", "known_error": "In our tests on 11 semiconductors with no atom heavier than tellurium, r²SCAN's split-off energies were typically 5% under the measured ones (in Carrier and Wei, arXiv:cond-mat/0403409), while its gaps are usually too narrow, and its spin splittings have had only one test against measurement (Sakano et al., arXiv:1205.3005)."}, "notes": ["The bands, and so the gap, were made self-consistent with spin–orbit coupling, with no atom moved.", "The crystal has an inversion, which with time reversal keeps every level twofold, so no band's spins are split.", "The remaining notes are on the crystal's structure and ground state.", "In our tests on compounds of Rh, Ir, Pd, Pt or Au with oxygen or a halogen, the gap in r²SCAN was typically 30 to 50% narrower than HSE06's, which may itself be too wide.", "With spin–orbit coupling a gap in r²SCAN is usually too narrow, so it needn't be nearer the real one than the gap without."], "values": {"r²SCAN_gap_without_the_coupling_eV": 2.69, "r²SCAN_gap_with_the_coupling_eV": 2.54, "valence_top_at": "Z", "conduction_bottom_at": "M", "valence_spin_splitting_meV": 0, "valence_spin_splitting_coefficient_α_eV_Å": 0, "conduction_spin_splitting_meV": 0, "conduction_spin_splitting_coefficient_α_eV_Å": 0}, "structure": {"cell": {"a": 7.13, "c": 5.987}, "sites": [["Ba", "2a", 0, 0, 0], ["Pt", "2d", 0, 0.5, 0], ["Ac", "4h", 0.1747, 0.6747, 0.5], ["O", "2b", 0, 0, 0.5], ["O", "8k", 0.3595, 0.8595, 0.241]], "relaxed_in": "r²SCAN", "starting_structure": "a guess, made by putting other elements into another crystal's structure, and relaxing or resizing it with learned potentials"}, "ground_state": {"method": "r²SCAN", "program": "dft", "energy_above_hull_meV_per_atom": 0, "magnetic_order": "none"}, "notes_on_the_results": {"notes": ["Without the coupling, neither edge is a threefold level that lies clear of the other bands, so no split-off energy is given."]}, "run_times": {"this_property": ["r²SCAN+SOC single point with band energies (18 atoms, 36 k-points, with a search for the band edges over many further k-points): 8.2 min on 16 vCPUs (Intel Xeon)."]}}